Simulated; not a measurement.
{"formula": "CaTe2O5", "space_group": "P2_1/c", "property": "point defect", "of": {"defect": "Ca vacancy"}, "method": {"name": "r²SCAN supercell at one k-point, searched from several starting structures in PBEsol, corrected for its size, and set against HSE06's band edges", "program": "VASP 6.6.1, with our DFT code for the band edges and the permittivity, and pydefect 0.10.1 for the correction"}, "notes": ["Charges from +2 to −2 were calculated, in a supercell of 64 atoms whose images lie 11.1 Å apart. There, at one mean-value k-point, away from Γ, VASP relaxed 53 defect structures with PBEsol, and then, with r²SCAN, the best at each charge that the defect held. A relaxation stops, often at its first step in the second functional, once it is predicted to gain under 4 meV more in the first or 8 meV in the second, and that gain is counted. One that runs out of steps may have up to 50 meV left. The size correction (after Kumagai and Oba) uses a static permittivity of 8.5 to 19.4 by axis.", "Only the nearest neighbours are listed, so longer bonds may be left out.", "The remaining notes are on the crystal's structure and ground state.", "The gap in r²SCAN is typically 20 to 30% too narrow, by our tests."], "caution": "Some of these results are doubtful; see the notes after them.", "structure": {"cell": {"a": 9.469, "b": 5.735, "c": 11.093, "beta": 114.76}, "sites": [["Ca", "4e", 0.0221, 0.2012, 0.1396], ["Te", "4e", 0.2612, 0.6809, 0.2215], ["Te", "4e", 0.3492, 0.143, 0.4901], ["O", "4e", 0.1171, 0.6428, 0.5866], ["O", "4e", 0.1391, 0.511, 0.2855], ["O", "4e", 0.2043, 0.522, 0.8453], ["O", "4e", 0.2253, 0.0883, 0.5977], ["O", "4e", 0.4779, 0.6066, 0.0909]], "relaxed_in": "r²SCAN", "starting_structure": "a measured one from the Crystallography Open Database"}, "values": {"stable_charges": null, "transition_levels": null, "formation_energy_with_fermi_level_at_valence_band_top_eV": null, "formation_energy_with_fermi_level_in_mid_gap_eV": null}, "ground_state": {"method": "r²SCAN", "program": "our DFT code", "energy_above_hull_meV_per_atom": 0, "magnetic_order": "none"}, "notes_on_the_results": {"notes": ["The band edges are HSE06's, by our DFT code, 4.7 eV apart. Aligned by the mean electrostatic potential, HSE06's valence-band top lies 0.56 eV below r²SCAN's, and its conduction-band bottom 0.28 eV above r²SCAN's, whose gap is 3.87 eV with the supercell's settings. These values leave out spin–orbit coupling, which hardly changes the ground state's gap. Unless it is said below, a deep level stays put while those edges move, so its depth changes by that edge's shift.", "The defect's levels aren't settled, since at a charge of +2 the whole cell rearranged. Started from the same rearrangement, the perfect supercell gains nothing that matters in PBEsol, so the rearrangement is the defect's own, and reaches too far for this cell.", "The study goes on without counting those runs of the defect, so none of the numbers below is settled. As the Fermi level rises through the gap, the defect's charge goes from +2 to 0, then −1, then −2. (+2/0) isn't settled: at a charge of +1, its electron might trap itself in so polar a crystal, and no distortion that would trap it was calculated. Whatever that state's energy, the charges +2 and 0 cross 0.84 eV above the valence-band top and 3.88 eV below the conduction-band bottom. The charge of 0 may not be stable at all, since the state at a charge of +1 may lie lower. (0/−1) lies 1.69 eV above the valence-band top and 3.02 eV below the conduction-band bottom. (−1/−2) lies 1.76 eV above the valence-band top and 2.95 eV below the conduction-band bottom: its hole traps itself on a single O (one with 1 Ca and 1 Te neighbours). That comes from the closed shell's own orbital, counted from the band edge, which avoids the self-interaction that spreads such a carrier. This level moves with that edge, so HSE06's shift is no part of its depth.", "At a charge of −2, its 7 nearest O (at first 2.30 to 2.73 Å away) move by 0.1 to 0.4 Å outwards. At a charge of 0, one O atom nearby moves 2.3 Å, and then has 1 Te at 1.80 Å. At a charge of +2, one O atom nearby moves 2.1 Å, and then has 1 O at 1.45 Å, while 2 other O atoms move 1.1 to 1.6 Å. At a charge of −1 the defect has the trapped hole. 69% of its orbital is on one O, with 22% on another O nearby. The first O's bond to Te, of 1.81 Å, lengthens by 0.08 Å, and its bond to Ca, of 2.24 Å, lengthens by 0.17 Å. Another bond of 2.31 Å, between one O and one Te, shortens by 0.20 Å. Farther out, one O at 2.75 Å moves most, by 0.36 Å inwards.", "Formation energy, not settled: 2.24 eV with the Fermi level in mid-gap (1.82 eV at the valence-band top and −2.47 eV at the conduction-band bottom), under the conditions of growth that favour the defect most, with a chemical potential, counted from the element at 0 K, of −6.48 eV for Ca, in equilibrium with solid TeO₂ from the Materials Project and solid CaTe₃O₈ from the Materials Project. Under the conditions that favour it least, it costs 0.80 eV more. Where the energy is below zero, the defect would form until it had moved the Fermi level.", "At a charge of −1 the defect can capture an electron from the conduction-band bottom, which frees 2.95 eV. Its luminescence isn't settled, since its levels aren't, so these numbers are only for information. The atoms then move, by 4.1 amu^½ Å in mass-weighted distance, and give 1.35 eV to phonons, so the emission peaks at 1.61 eV. Of that relaxation, 0.33 eV is the correction for the cell's size, mostly for the ions' polarisation beyond it. The motion and its forces are only those within the cell. By the forces that set off that motion, the phonons' mean energy is 51 meV, and so the Huang–Rhys factor is 26. That makes the band 0.62 eV wide at half its height in the cold, and 0.71 eV at 300 K. The two states' parabolas cross 0.48 eV up, which is the classical barrier to capture without light. Any error in HSE06's gap passes into these energies.", "At a charge of +2 and 0 at least one starting structure didn't settle, or rearranged the whole cell, and is left out. At a charge of 0 or above, the vacancy's holes can bond the anions around it in many ways. So further starting structures brought those anions together, or moved one towards the empty site. The most promising new structures, if any, were also relaxed in r²SCAN, and count where it finds them clearly lower. A still lower one isn't ruled out.", "These further numbers aren't settled. Another state at a charge of +2 isn't counted, since the whole cell rearranged. A state at a charge of +1 isn't counted, since this method can't put a further, loosely held hole on the same footing as the trapped first one. If they are counted, then by r²SCAN's own states, at +2, +1, 0, −1 and −2, without the trapped one, (+2/0) lies 1.27 eV above the valence-band top, and the metastable (+2/+1) lies 1.54 eV above the valence-band top."], "on_the_method": {"known_error": "This sort of defect wasn't checked systematically, but donors' levels deeper than 0.1 eV were 0.4 eV from measured ones on average, and anion vacancies' 0.6 eV; formation energies were 0.5 eV off for Schottky and Frenkel pairs, nearly all in halides, and a like calculation of neutral oxygen vacancies was 0.8 eV off."}}, "run_times": {"this_property": ["Our DFT code, r²SCAN single point (32 atoms, 16 k-points): 23 s on 4 vCPUs (Intel Xeon 6975P-C).", "Our DFT code, HSE06 single point with band energies (32 atoms, 12 k-points, bands at 1 k-point): 3.1 min on 16 vCPUs (AMD EPYC).", "Our DFT code, r²SCAN single point with band energies (32 atoms, 45 k-points, bands at 4 k-points): 37 s on 16 vCPUs (Intel Xeon).", "Our DFT code, r²SCAN DFPT Γ-point phonons, permittivity and Born charges with their ground state (32 atoms, 16 k-points, further k-points of its own for the field's response): 2.4 min on 16 vCPUs (Intel Xeon).", "pydefect, finite-size charge corrections, 46 runs: 2 to 4 s each on 4 vCPUs (AMD EPYC), summing to 2.0 min.", "Its runs, timed or not, include those on the perfect crystal, and any on an element, but not those behind its hull of competing phases."]}}